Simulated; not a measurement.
{"formula": "Ce5Sb3", "space_group": "P6_3/mcm", "property": "Bader charges", "method": {"name": "r²SCAN+rVV10, with Bader's analysis of the density", "program": "our DFT code", "known_error": "In our tests on over 100 crystals, our DFT code's and VASP's mean charges of an element differed by 0.01 e in the median, and by about 0.3 e at most, in perchlorates, where our DFT code's match a calculation with all the electrons."}, "notes": ["Sites are numbered by element in the order of the structure's list, and are given only where an element's atoms differ by 0.05 e or more.", "A range is over the atoms of one site, which the magnetic order or its distortion makes unlike.", "A Bader charge is not an oxidation state: in a salt it's usually smaller, and in an alloy it also counts how the atoms share the space.", "Our own script averages the atoms' charges, and gives any maximum of the density on a bond between two like atoms of a non-metal or metalloid to those atoms.", "Electrons between the atoms, as in an electride, count as an atom's unless the density has a maximum there.", "The values leave out spin–orbit coupling.", "The remaining notes are on the crystal's structure and ground state.", "r²SCAN leaves the 4f electron of trivalent Ce at the Fermi level, which can make an insulator a metal. A partly filled 4f shell has several states in r²SCAN, and a calculation can end in one that is up to 0.1 eV per atom above the lowest.", "r²SCAN+rVV10 can give a metal moments that are too large, or that the real one lacks, and can choose the wrong order."], "values": {"mean_charges_e": {"Ce": 1.07, "Sb": -1.71}, "charges_of_unlike_sites_e": {"Ce1": {"from": 0.95, "to": 1.01}, "Ce2": 1.12}, "mean_basin_volumes_Å3": {"Ce": 26.3, "Sb": 37.7}, "electrons_outside_the_atoms_per_formula_unit": 0.21}, "structure": {"cell": {"a": 9.42, "c": 6.449}, "sites": [["Ce", "4d", "1/3", "2/3", 0], ["Ce", "6g", 0.2544, 0, 0.25], ["Sb", "6g", 0.6163, 0, 0.25]], "relaxed_in": "r²SCAN+rVV10", "starting_structure": "a calculated one from the Materials Project"}, "ground_state": {"method": "r²SCAN+rVV10", "program": "our DFT code", "energy_above_hull_meV_per_atom": 33, "magnetic_order": "ferrimagnetic"}, "notes_on_the_results": {"notes": ["The density has maxima away from the nuclei, whose 0.21 electrons per formula unit belong to no atom."]}, "run_times": {"this_property": ["Our DFT code, r²SCAN+rVV10 single point with Bader charges (16 atoms, 216 k-points, spin-polarised): 18 min on 16 vCPUs (Intel Xeon)."]}}